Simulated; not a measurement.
{"formula": "HfO2", "space_group": "P4_2/nmc", "property": "orbital make-up of the electronic states", "method": {"name": "r²SCAN, with Löwdin's projections of the states", "program": "our DFT code", "known_error": "In our tests on 61 crystals, our DFT code and VASP agreed within 0.05 eV on a centre and 1 point on a share nine times in ten, but another choice of orbitals often changes a share by 10 to 60% of itself, and typically moves a centre by 0.1 eV, or by 0.3 for an early metal's d and 0.7 for a metal's p."}, "notes": ["Our DFT code projects the states on free atoms' orbitals, made orthogonal by Löwdin's method, and our own script averages over energy, so counts and shares are approximate.", "A shell's centre is the mean energy of the middle 80% of its filled states, over all its element's atoms, and its marks are the means around their 10% and 90% points. Its count includes its share of the bonds, so a formally empty shell has one too.", "What a shell has below the lowest energy that is counted, as in the 2s bands of N, O and F, is left out, so its count can be short.", "Energies are from the valence-band top, and states are counted down to −12 eV. A shell may have gaps between its marks, so its centre is a mean and needn't be a level. Weight in a distant band can pull a mark far out, and the centre too.", "The shares of the highest filled and the lowest empty state are means over any states that are degenerate with them. Those within 0.3 eV can differ, since a flatter band nearby can outweigh that state.", "The rest of the states lies in shells that aren't named, such as most elements' outer s, or in no orbital, as between the atoms. Most metals' empty p shells aren't projected on, so their neighbours' counts and shares take in part of that weight.", "These states are calculated without spin–orbit coupling, which would split Hf 5d.", "The remaining notes are on the crystal's structure and ground state.", "The gap in r²SCAN is typically 20 to 30% too narrow, by our tests."], "values": {"filled_shells": {"Hf 5d": {"electrons_per_atom": 1.6, "centre_eV": -3.23, "lower_mark_eV": -4.6, "upper_mark_eV": -1.0}, "O 2p": {"electrons_per_atom": 4.9, "centre_eV": -2.22, "lower_mark_eV": -4.3, "upper_mark_eV": -0.4}}, "shares_within_0.3_eV_of_the_valence_band_top_percent": {"O 2p": 95, "Hf 5d": 3, "the rest": 2}, "shares_within_0.3_eV_of_the_conduction_band_bottom_percent": {"Hf 5d": 82, "O 2p": 11, "the rest": 7}, "shares_of_the_highest_filled_state_percent": {"O 2p": 98, "the rest": 1}, "shares_of_the_lowest_empty_state_percent": {"Hf 5d": 70, "O 2p": 16, "the rest": 14}}, "structure": {"origin_choice": 2, "cell": {"a": 3.577, "c": 5.202}, "sites": [["Hf", "2a", 0.75, 0.25, 0.75], ["O", "4d", 0.25, 0.25, 0.0539]], "relaxed_in": "r²SCAN", "starting_structure": "a calculated one from the Materials Project"}, "ground_state": {"method": "r²SCAN", "program": "our DFT code", "energy_above_hull_meV_per_atom": 48, "magnetic_order": "none"}, "notes_on_the_results": {"notes": ["The remaining notes are on the crystal's structure and ground state.", "The crystal lies 48 meV per atom above another structure of this formula, a measured one (COD 1528988) in space group P2_1/c."]}, "run_times": {"this_property": ["Our DFT code, r²SCAN single point with density of states (6 atoms, 245 k-points, 2,816-point k-mesh for the density of states): 32 s on 4 vCPUs (Intel Xeon)."]}}